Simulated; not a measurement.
{"formula": "Ba3Al3P5", "space_group": "R-3c", "property": "Seebeck coefficient against doping and temperature", "of": {"carriers": "holes"}, "method": {"name": "Boltzmann equation at a constant relaxation time, on HSE06's bands without spin–orbit coupling, as our own script fitted them to its levels and r²SCAN's", "program": "The DFT code and BoltzTraP2 26.3.1", "known_error": "In our only tests with gaps over 1 eV in r²SCAN, on three oxides and TiCoSb, whose gaps reach 2.2 eV, it fell short of all 14 measured coefficients, typically by a third. Those tests were with spin–orbit coupling."}, "notes": ["BoltzTraP2 interpolated the bands from 57 k-points that symmetry leaves distinct, and misses further points near the edges by about 5 meV.", "Each mass is that of one parabolic band with as many holes and the same conductivity or Seebeck coefficient.", "The values without an axis are for grains of all orientations side by side.", "While one sign of carrier conducts, the coefficient depends on how the relaxation time changes with energy, and not on its length. The second set of values has scattering in proportion to the density of states, which in doped crystals missed measurements by more, nearly always falling short, and sometimes had the wrong sign.", "The highest power factor is sought among the dopings of 10¹⁷ to 10²¹ per cm³ that give the coefficient the carriers' own sign, and leave the Fermi level within 0.5 eV of the gap.", "Doping only moves the Fermi level in the static crystal's bands, which is crude at 10²¹ per cm³. Phonon drag and polarons are left out, and whether the crystal can be so doped or so heated isn't calculated.", "The remaining notes are on the crystal's structure and ground state.", "The gap in r²SCAN+rVV10 is typically 20 to 30% too narrow, by our tests."], "caution": "Some of these results are doubtful; see the notes after them.", "values": {"net_doping_per_cm3": [1e+18, 1e+19, 1e+20, 1e+21], "seebeck_coefficient_microvolt_per_K": {"300 K": [598, 400, 206, 33], "600 K": [655, 457, 258, 55], "900 K": [684, 486, 287, 87]}, "seebeck_coefficient_with_scattering_by_density_of_states_microvolt_per_K": {"300 K": [546, 349, 164, 44], "600 K": [638, 440, 245, 63], "900 K": [674, 476, 278, 80]}, "seebeck_coefficient_by_axis_microvolt_per_K": {"a": {"300 K": [605, 407, 214, 38], "600 K": [661, 463, 264, 59], "900 K": [688, 489, 290, 88]}, "c": {"300 K": [575, 377, 183, 7], "600 K": [633, 434, 236, 36], "900 K": [669, 471, 273, 87]}}, "conductivity_over_relaxation_time_1e18_per_ohm_m_s": {"300 K": [0.018, 0.18, 1.6, 9.2], "600 K": [0.012, 0.12, 1.1, 7.4], "900 K": [0.0091, 0.09, 0.87, 6.2]}, "conductivity_over_relaxation_time_by_axis_1e18_per_ohm_m_s": {"a": {"300 K": [0.02, 0.2, 1.9, 11], "600 K": [0.014, 0.14, 1.4, 9.3], "900 K": [0.011, 0.11, 1.1, 7.8]}, "c": {"300 K": [0.014, 0.14, 1.2, 4.6], "600 K": [0.0076, 0.076, 0.7, 3.6], "900 K": [0.0053, 0.053, 0.5, 3.1]}}, "fermi_level_below_the_valence_band_top_eV": {"300 K": [-0.12, -0.06, 0.0, 0.12], "600 K": [-0.3, -0.18, -0.06, 0.11], "900 K": [-0.5, -0.32, -0.13, 0.1]}, "conductivity_mass_in_electron_masses": {"300 K": [1.6, 1.6, 1.7, 3.1], "600 K": [2.4, 2.4, 2.5, 3.8], "900 K": [3.1, 3.1, 3.2, 4.5]}, "seebeck_mass_in_electron_masses": {"300 K": [2.2, 2.2, 2.2, 1.1], "600 K": [1.7, 1.7, 1.7, 0.93], "900 K": [1.5, 1.5, 1.4, 1.0]}, "highest_power_factor_over_relaxation_time_1e10_W_per_m_K2_s": {"300 K": 7.1, "600 K": 8.5, "900 K": 8.9}, "doping_at_that_power_factor_per_cm3": {"300 K": 1e+20, "600 K": 2e+20, "900 K": 3e+20}, "seebeck_coefficient_at_that_power_factor_microvolt_per_K": {"300 K": 181, "600 K": 192, "900 K": 193}, "gap_of_these_bands_eV": 2.12}, "structure": {"cell": {"a": 14.593, "c": 29.032}, "sites": [["Ba", "6a", 0, 0, 0.25], ["Ba", "12c", 0, 0, 0.1006], ["Ba", "36f", 0.0231, 0.473, 0.3262], ["Al", "18e", 0.2704, 0, 0.25], ["Al", "36f", 0.0311, 0.4763, 0.0485], ["P", "18e", 0.6347, 0, 0.25], ["P", "36f", 0.0416, 0.2269, 0.9303], ["P", "36f", 0.0634, 0.2018, 0.3116]], "relaxed_in": "r²SCAN+rVV10", "starting_structure": "a measured one from the Crystallography Open Database"}, "ground_state": {"method": "r²SCAN+rVV10", "program": "dft", "energy_above_hull_meV_per_atom": 0, "magnetic_order": "none"}, "notes_on_the_results": {"notes": ["The bands are r²SCAN's, corrected by a fit to HSE06's own levels at 32 k-points. Near the edges the fit misses a point that is left out of it by about 2 meV, on average.", "The bands have a gap of 2.12 eV, against a gap of 1.75 eV in r²SCAN.", "Within 0.3 eV of their top, the valence bands have maxima at the zone-boundary point k = (0, 0.5, 1) (3 valleys) and at Γ (one valley, shared by 2 bands, 0.29 eV lower). Here k is in the reciprocal axes of the conventional cell. Valleys with a barrier of under 15 meV between them count as one.", "These bands leave out spin–orbit coupling, which in so large a cell could need more than the 108 GiB of memory that we gave a run. It would change the coefficient wherever it splits or moves a band's edge. In the DFT code's r²SCAN, the bands have a gap of 1.75 eV with it, and a gap of 1.75 eV without."]}, "run_times": {"this_property": ["r²SCAN single point, 2 runs (66 atoms): 12 s (9 k-points) and 22 s (3×3×3 k-mesh) on 16 vCPUs (AMD EPYC).", "r²SCAN single point with band energies, 2 runs (66 atoms, 9 k-points): 44 s (bands at 25 k-points) and 55 s (bands at 32 k-points) on 16 vCPUs (AMD EPYC).", "r²SCAN single point with band energies, 4 runs (66 atoms, 9 k-points): from 13 s (bands at 2 k-points) to 1.7 min (bands at 49 k-points) on 16 vCPUs (Intel Xeon), summing to 3.4 min.", "Gaussian-process model of a hybrid's correction to the bands, 3 runs: 1 to 3 s each on 4 vCPUs (AMD EPYC), summing to 6 s.", "HSE06 single point with band energies, 5 runs (66 atoms, 4 k-points, bands at 6 k-points, light settings): 85 s to 2.4 min each on 32 vCPUs (Intel Xeon), summing to 9.0 min.", "BoltzTraP2, band interpolation and Boltzmann transport (66 atoms, 48 bands, 57 irreducible k-points): 5 s on 4 vCPUs (AMD EPYC).", "BoltzTraP2, band interpolation and search for valleys (66 atoms, 48 bands, 57 irreducible k-points): 3 s on 4 vCPUs (AMD EPYC).", "Together these used 6.3 vCPU-hours."]}}